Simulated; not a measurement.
{"material": "amorphous SiO₂/largely crystalline HfO₂ with an oxide layer of 50% Ba and 50% Yb", "family": "dipole layers between amorphous silica and largely crystalline hafnia", "design": {"dopant": "Ba", "codopant": "Yb", "share": 50}, "added_cations_1e14_per_cm2": {"Ba": 3.63, "Yb": 3.63}, "method": "Learned potentials made this structure. NEP89 quenched the two films, and PET-MAD relaxed them, and then, with every mass set to 25 u, melted the middle of the stack at 5000 K, held it at 3200 K for 4.5 ps, cooled it to 1400 K in 9 ps and then to 100 K, and relaxed it. r²SCAN in VASP at 420 eV (PAW, Γ point, dipole correction) then relaxed it for up to 12 steps, towards 0.12 eV/Å. Atoms tagged 0 stayed where the potentials put them, and those tagged 2 moved as one body. A threshold shift is the vacuum step of a blank, which is the same stack with a layer of HfO₂, less this stack's. The learned potential is poor for open 4f shells, so it melted Lu in place of Yb, and only the DFT relaxation tells the two apart. There Yb is trivalent, with its 4f electrons held in the core, so their levels are left out of the gap. Our DFT code has no PAW file of Eu, Gd or Yb with 4f in the core, so VASP calculated these cells. The undoped ones are our DFT code's.", "check_against_measurements": "This method missed its check: for six elements, differences between mean shifts were 0.32 V off, where 0.25 was allowed and predicting no change gives 0.44. That supports a large change's direction, and not its size. The other quantities are unchecked. No measured shift was compared for Ba. No measured shift was compared for Yb.", "limits": "There is no silicon channel, gate metal or fixed charge, and the layer was put at the interface by hand. The potentials have no explicit long-range electrostatics. PET-MAD's energies favour large dipoles more than r²SCAN's do, so it probably exaggerates differences between layers. The slab's free faces can set its gap. The melt's height is fixed by an assumed volume for each oxide, which the added thickness mostly repeats.", "note": "This is one small glass. Its step scatters from glass to glass by 0.6 to 1.2 V, depending on the layer, so only the mean of many is a prediction. A state's shares are of its weight inside VASP's PAW spheres, and another division would give other shares.", "zero_of_the_shifts": "The blank only adds HfO₂ to HfO₂, which should shift nothing, yet its vacuum step lies 0.26 ± 0.05 V from that of the stack with no layer, for an unknown cause. So the zero of these shifts is unsure by about that much, and those from the blank were mostly more negative than the measured ones.", "threshold_shift_of_all_cells_V": {"mean": -0.922, "standard_error": 0.08, "cells": 127, "mean_from_the_stack_with_no_layer": -0.654}, "r2SCAN": {"vacuum_step_hafnia_less_silica_eV": -2.508, "slab_gap_eV": 3.458, "highest_filled_state_shares": {"O": 0.95, "Si": 0.01, "Hf": 0.0, "Ba": 0.0, "Yb": 0.04}, "lowest_empty_state_shares": {"O": 0.15, "Si": 0.0, "Hf": 0.85, "Ba": 0.0, "Yb": 0.0}, "threshold_shift_V": 0.938, "largest_force_left_eV_per_angstrom": 1.679, "dopants": {"Ba": {"effective_coordination_number": 5.33, "oxygen_bond_angstrom": 2.701, "share_of_its_oxygens_on_Si": 0.58, "share_of_its_oxygens_on_Hf": 0.47}, "Yb": {"effective_coordination_number": 4.86, "oxygen_bond_angstrom": 2.182, "share_of_its_oxygens_on_Si": 0.91, "share_of_its_oxygens_on_Hf": 0.14}}, "Si_O_Si_bridges": 42, "oxygens_on_one_Si": 14, "O_O_bonds": 0}, "structure_from_the_learned_potentials": {"cell_angstrom": [10.5, 10.5, 29.0], "elements": "O Si Si O O Si Si O O Si O O O O O O Si Si O O O O O Si O O O O O Si O O Si Si Si O O O O O Si O Si O O Si O Si O O O O O O Si Si Si O Si O Si O O O O O Si Si Si O O O O O O O Hf O O Hf Hf O Hf O Hf O O Hf O O O Hf O O Hf O Hf O O Hf O O O O Hf O O O Hf Hf O O O Hf O Hf O Hf O O O Hf O Hf O Hf O O O Hf O O Hf O O Hf O Hf O O O Hf O O O Ba O O Yb Ba Yb O O Yb Ba Ba O Yb O O O O", "tags": "011101101001001000001100111100000101100011010011010001100011010011011000122121121211212112122221111211222212211222212111211221121211122122112122111111111111111111", "positions_angstrom": [[3.617, 1.126, 7.241], [7.316, 1.881, 15.144], [2.4, 8.813, 11.0], [9.805, 1.383, 10.251], [2.63, 7.328, 5.414], [8.626, 4.475, 12.16], [4.374, 5.559, 12.099], [6.095, 4.151, 5.651], [7.959, 5.431, 13.278], [1.507, 3.139, 6.037], [9.418, 0.23, 5.868], [1.669, 8.307, 9.68], [2.141, 4.634, 5.798], [0.182, 6.115, 5.86], [6.046, 2.692, 9.975], [10.441, 2.784, 5.705], [6.279, 2.517, 5.842], [1.749, 6.162, 6.19], [7.219, 9.412, 6.72], [8.988, 1.961, 7.791], [0.677, 8.876, 14.146], [8.715, 7.979, 10.366], [2.459, 2.173, 5.14], [8.832, 9.543, 6.821], [7.653, 3.114, 11.928], [1.741, 10.031, 11.771], [8.593, 5.3, 10.733], [2.399, 7.58, 12.067], [9.32, 8.074, 6.425], [2.61, 7.685, 8.51], [4.846, 8.746, 6.181], [6.202, 2.205, 7.44], [6.778, 5.261, 6.642], [7.827, 9.313, 10.804], [9.443, 6.507, 6.796], [7.512, 0.176, 9.751], [5.45, 1.471, 12.075], [1.699, 2.822, 7.632], [9.465, 6.393, 8.428], [7.808, 2.2, 5.39], [1.547, 6.12, 11.952], [3.955, 9.026, 10.464], [3.26, 8.761, 5.958], [2.846, 5.176, 11.605], [5.09, 1.649, 5.125], [9.194, 1.832, 6.166], [4.497, 6.114, 13.637], [1.56, 10.047, 13.434], [9.324, 9.931, 8.319], [0.387, 6.301, 10.84], [3.969, 6.852, 8.824], [2.619, 8.9, 7.435], [6.53, 4.688, 8.142], [8.563, 1.389, 14.207], [6.082, 2.88, 11.633], [3.077, 2.262, 8.268], [6.088, 8.315, 7.087], [6.265, 6.781, 6.597], [9.424, 6.532, 10.063], [5.136, 6.547, 11.057], [3.602, 1.123, 5.61], [5.233, 4.162, 12.125], [8.343, 5.433, 6.297], [1.749, 6.509, 7.798], [3.34, 1.452, 9.656], [1.179, 5.96, 13.505], [5.746, 3.326, 8.519], [8.957, 0.856, 9.042], [5.074, 7.773, 9.985], [5.972, 8.356, 8.72], [3.092, 10.142, 5.107], [4.138, 3.494, 8.368], [1.511, 4.506, 18.247], [0.188, 7.955, 21.869], [0.237, 9.707, 23.824], [9.289, 9.56, 19.763], [1.602, 9.705, 22.349], [3.021, 9.696, 14.101], [9.129, 4.417, 18.055], [6.851, 2.698, 22.368], [0.009, 7.971, 19.822], [5.44, 0.953, 21.879], [7.903, 2.702, 18.432], [3.77, 0.805, 18.125], [9.443, 4.449, 23.46], [4.088, 5.952, 19.337], [8.295, 9.702, 23.889], [10.498, 4.505, 19.633], [1.24, 8.147, 18.225], [7.963, 4.448, 22.081], [6.49, 4.362, 18.201], [6.851, 6.199, 22.367], [3.038, 9.703, 23.883], [8.297, 6.202, 23.889], [1.602, 2.704, 22.346], [6.534, 9.693, 20.191], [5.303, 7.945, 19.701], [4.073, 9.718, 20.14], [1.304, 6.254, 20.172], [6.854, 9.7, 22.363], [1.324, 9.74, 20.29], [3.818, 8.121, 18.182], [5.481, 2.698, 23.84], [5.436, 4.448, 21.881], [1.601, 6.205, 22.349], [2.717, 7.955, 22.065], [6.546, 6.184, 20.199], [7.966, 7.95, 22.076], [9.441, 7.951, 23.459], [5.312, 4.442, 19.822], [9.306, 6.472, 19.353], [5.437, 7.944, 21.88], [8.296, 2.698, 23.893], [9.443, 0.952, 23.458], [5.482, 6.197, 23.84], [2.673, 9.71, 18.739], [0.186, 4.454, 21.868], [5.202, 0.98, 19.712], [6.557, 0.976, 18.263], [8.615, 9.262, 16.699], [0.238, 2.704, 23.825], [2.441, 2.5, 18.245], [6.567, 2.673, 20.232], [4.184, 4.452, 23.461], [5.481, 9.701, 23.83], [2.452, 6.455, 18.189], [9.086, 1.007, 18.27], [2.72, 0.953, 22.063], [9.323, 2.797, 19.974], [4.185, 7.951, 23.461], [2.249, 2.66, 16.315], [7.354, 6.126, 16.146], [10.4, 0.994, 19.8], [2.716, 4.457, 22.065], [0.237, 6.202, 23.826], [7.802, 9.817, 18.358], [0.191, 0.958, 21.867], [4.186, 0.951, 23.46], [0.904, 1.015, 13.621], [4.084, 2.885, 19.451], [7.968, 0.951, 22.073], [7.666, 6.023, 18.078], [3.039, 2.704, 23.876], [3.039, 6.205, 23.881], [8.093, 2.545, 16.419], [7.635, 9.014, 14.384], [6.383, 0.571, 15.344], [6.757, 7.934, 18.299], [5.138, 0.468, 10.249], [4.098, 1.488, 14.738], [6.393, 5.16, 14.562], [9.966, 3.717, 12.627], [2.329, 6.381, 16.229], [9.626, 1.521, 12.351], [0.425, 4.344, 15.346], [10.366, 0.455, 16.029], [8.502, 9.983, 12.094], [2.43, 7.493, 14.443], [6.26, 8.853, 11.029], [1.244, 0.8, 18.263], [1.31, 2.664, 20.114], [6.311, 3.087, 14.622]]}, "structure_after_r2SCAN": {"cell_angstrom": [10.5, 10.5, 29.0], "elements": "O Si Si O O Si Si O O Si O O O O O O Si Si O O O O O Si O O O O O Si O O Si Si Si O O O O O Si O Si O O Si O Si O O O O O O Si Si Si O Si O Si O O O O O Si Si Si O O O O O O O Hf O O Hf Hf O Hf O Hf O O Hf O O O Hf O O Hf O Hf O O Hf O O O O Hf O O O Hf Hf O O O Hf O Hf O Hf O O O Hf O Hf O Hf O O O Hf O O Hf O O Hf O Hf O O O Hf O O O Ba O O Yb Ba Yb O O Yb Ba Ba O Yb O O O O", "tags": "011101101001001000001100111100000101100011010011010001100011010011011000122121121211212112122221111211222212211222212111211221121211122122112122111111111111111111", "positions_angstrom": [[3.617, 1.126, 7.241], [6.7, 2.274, 14.73], [2.329, 8.961, 10.887], [9.729, 1.38, 10.285], [2.63, 7.328, 5.414], [8.351, 4.541, 12.049], [4.125, 5.52, 11.831], [6.095, 4.151, 5.651], [7.63, 5.441, 13.192], [1.507, 3.139, 6.037], [9.418, 0.23, 5.868], [1.608, 8.345, 9.613], [2.141, 4.634, 5.798], [0.182, 6.115, 5.86], [6.008, 2.591, 9.946], [10.441, 2.784, 5.705], [6.279, 2.517, 5.842], [1.749, 6.162, 6.19], [7.219, 9.412, 6.72], [8.988, 1.961, 7.791], [0.588, 9.028, 13.921], [8.6, 8.087, 10.343], [2.459, 2.173, 5.14], [8.832, 9.543, 6.821], [7.481, 3.151, 11.802], [1.682, 10.199, 11.641], [8.394, 5.415, 10.674], [2.292, 7.728, 11.966], [9.32, 8.074, 6.425], [2.61, 7.685, 8.51], [4.846, 8.746, 6.181], [6.202, 2.205, 7.44], [6.778, 5.261, 6.642], [7.731, 9.393, 10.822], [9.443, 6.507, 6.796], [7.493, 0.178, 9.707], [5.378, 1.245, 11.932], [1.699, 2.822, 7.632], [9.465, 6.393, 8.428], [7.808, 2.2, 5.39], [1.393, 6.287, 11.792], [3.887, 9.103, 10.36], [3.26, 8.761, 5.958], [2.591, 5.319, 11.295], [5.09, 1.649, 5.125], [9.194, 1.832, 6.166], [4.161, 5.895, 13.451], [1.471, 10.233, 13.277], [9.324, 9.931, 8.319], [0.191, 6.464, 10.777], [3.969, 6.852, 8.824], [2.619, 8.9, 7.435], [6.53, 4.688, 8.142], [8.154, 1.762, 14.204], [5.862, 2.787, 11.726], [3.077, 2.262, 8.268], [6.088, 8.315, 7.087], [6.265, 6.781, 6.597], [9.263, 6.63, 10.019], [5.02, 6.698, 11.114], [3.602, 1.123, 5.61], [4.85, 4.126, 11.484], [8.343, 5.433, 6.297], [1.749, 6.509, 7.798], [3.252, 1.45, 9.65], [1.017, 6.116, 13.328], [5.746, 3.326, 8.519], [8.938, 0.856, 9.028], [5.011, 7.834, 9.962], [5.972, 8.356, 8.72], [3.092, 10.142, 5.107], [4.138, 3.494, 8.368], [0.216, 5.313, 17.753], [-1.136, 8.849, 21.264], [-1.087, 10.6, 23.219], [7.97, 10.478, 19.056], [0.279, 10.598, 21.744], [2.925, 9.944, 13.998], [7.849, 5.3, 17.576], [5.528, 3.592, 21.762], [-1.334, 8.885, 19.216], [4.116, 1.846, 21.274], [6.642, 3.598, 17.87], [2.558, 1.619, 17.609], [8.119, 5.343, 22.854], [2.797, 6.857, 19.003], [6.971, 10.596, 23.284], [9.2, 5.334, 19.098], [-0.023, 8.996, 17.656], [6.639, 5.342, 21.476], [5.231, 5.306, 17.584], [5.527, 7.093, 21.762], [1.714, 10.596, 23.278], [6.973, 7.096, 23.284], [0.278, 3.598, 21.741], [5.262, 10.611, 19.526], [4.033, 8.846, 19.145], [2.789, 10.611, 19.656], [-0.04, 7.133, 19.613], [5.531, 10.594, 21.758], [-0.016, 10.613, 19.703], [2.532, 8.981, 17.728], [4.157, 3.592, 23.235], [4.112, 5.341, 21.276], [0.277, 7.098, 21.744], [1.394, 8.849, 21.46], [5.283, 7.085, 19.616], [6.642, 8.844, 21.471], [8.118, 8.845, 22.854], [4.081, 5.337, 19.234], [7.999, 7.365, 18.85], [4.113, 8.837, 21.275], [6.972, 3.592, 23.288], [8.12, 1.845, 22.853], [4.158, 7.09, 23.235], [1.424, 10.57, 18.268], [-1.138, 5.347, 21.262], [3.964, 1.855, 19.156], [5.262, 1.984, 17.692], [7.597, 9.55, 16.371], [-1.085, 3.598, 23.22], [1.248, 3.362, 17.769], [5.305, 3.609, 19.657], [2.861, 5.346, 22.856], [4.157, 10.594, 23.225], [1.225, 7.273, 17.84], [7.801, 1.898, 17.504], [1.396, 1.846, 21.458], [8.016, 3.588, 19.387], [2.861, 8.845, 22.856], [1.555, 3.539, 15.884], [6.374, 6.908, 15.592], [9.075, 1.835, 19.142], [1.392, 5.35, 21.46], [-1.086, 7.096, 23.22], [6.487, 10.717, 17.553], [-1.133, 1.852, 21.262], [2.862, 1.845, 22.855], [0.726, 1.149, 13.554], [2.844, 3.76, 18.94], [6.644, 1.844, 21.468], [6.443, 6.992, 17.524], [1.715, 3.597, 23.271], [1.715, 7.099, 23.275], [6.741, 3.655, 15.775], [6.396, 9.404, 13.904], [5.882, 1.022, 15.34], [5.382, 8.824, 17.659], [5.104, 0.518, 10.033], [3.329, 1.982, 14.788], [5.971, 5.235, 14.402], [9.71, 3.864, 12.594], [1.581, 6.864, 15.998], [9.388, 1.683, 12.285], [-0.282, 4.955, 14.99], [9.664, 0.053, 15.584], [8.279, 10.107, 12.166], [2.204, 7.643, 14.247], [6.164, 8.923, 11.031], [0.022, 1.663, 17.688], [-0.021, 3.53, 19.572], [5.761, 3.077, 13.606]]}, "run_times": ["melt and quench of 2 cells with the learned potential PET-MAD, 64 runs (162 atoms): 2,030 to 5,521 s each on 4 vCPUs (AMD EPYC, Intel Xeon).", "r²SCAN relaxation in VASP, 128 runs (162 atoms): 865 to 6,816 s each on 16 vCPUs (AMD EPYC, Intel Xeon).", "HSE06 single point in VASP, 4 runs (162 atoms): 1,138 to 2,024 s each on 16 vCPUs (AMD EPYC, Intel Xeon)."]}